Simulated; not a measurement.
{"formula": "Eu2Pt7", "space_group": "P6_3/mmc", "property": "relaxed structure and formation energy", "method": {"name": "r²SCAN", "program": "our DFT code", "known_error": "On alloys and other crystals with few anions or none in our tests, it missed measured formation enthalpies by 0.05 eV per atom and volumes by 1.5% on average. Its competing phases and elements may have used any of our builds. Put on one zero, their energies agreed within 0.13 meV per atom in nine of ten, but about one magnetic run in fifty ended in another state."}, "notes": ["A learned potential took the relaxation's first steps, and DFT finished it. No distortion of lower symmetry was looked for, except any that an order of spins or orbitals brings, so the crystal may be unstable against one.", "The values with spin–orbit coupling rest on a further run, with no atom moved and the spins started along c. All the others leave it out. In our tests on six compounds, our DFT code and VASP differed by 0.01 eV per atom on average in the coupling's effect on the formation energy.", "The hull is built from a list of measured and predicted phases of these elements, in the same method. Most of those were relaxed by a learned potential and then loosely by DFT, which in a few left the potential's cell as it was.", "In our tests the cohesive energies of 22 transition metals missed by 0.4 eV per atom on average, and a compound carries its elements' errors in proportion.", "The states at the Fermi level are averaged over about 0.1 eV.", "A label such as Eu1 counts that element's sites, in the structure's order.", "The formation energy is relative to distorted bcc Eu (antiferromagnetic in r²SCAN) and fcc Pt.", "Our list of phases has no other structure of this formula, so none was compared.", "r²SCAN puts Eu's filled 4f levels too high, which narrows the gap of a compound of divalent Eu or closes it, and its volume can be 5% too small. It also binds trivalent Eu too weakly, by about 0.6 eV for each Eu atom beyond its usual error, in our test against measurement.", "r²SCAN can choose the wrong magnetic order in a metal."], "caution": "Some of these results are doubtful; see the notes after them.", "values": {"formation_energy_eV_per_atom": -0.805, "energy_above_hull_meV_per_atom": 0, "cohesive_energy_eV_per_atom": 5.71, "band_gap_eV": 0.0, "states_at_fermi_level_per_eV_per_atom": 1.21, "unenhanced_sommerfeld_coefficient_mJ_per_K2_per_mol_of_atoms": 2.85, "density_g_per_cm3": 16.44, "volume_Å3_per_atom": 18.73, "magnetic_order": "ferromagnetic", "kind_of_order_is_decided_in_this_method": false, "net_moment_μB_per_formula_unit": 13.44, "formation_energy_with_spin_orbit_eV_per_atom": -0.787, "band_gap_with_spin_orbit_eV": 0.0, "states_at_fermi_level_with_spin_orbit_per_eV_per_atom": 1.37, "dimensions_of_bonding": 3, "is_polar": false, "nearest_neighbours_Å": {"Pt–Pt": 2.69, "Eu–Pt": 3.1}, "neighbours": {"Eu1": "12 Pt (6 at 3.10, 3 at 3.21 and 3 at 3.31 Å) and 4 Eu (3 at 3.44 and 1 at 3.88 Å)", "Eu2": "18 Pt (6 at 3.14, 6 at 3.38 and 6 at 3.61 Å) and 2 Eu at 3.88 and 4.04 Å", "Pt1": "6 Pt at 2.72 Å and 6 Eu at 3.21 Å [icosahedron]", "Pt2 and Pt3": "9 Pt (6 at 2.69 to 2.72 and 3 at 3.13 Å) and 3 Eu at 3.14 Å", "Pt4": "8 Pt (2 at 2.69, 4 at 2.70 and 2 at 2.72 Å) and 4 Eu at 3.38 Å [icosahedron]", "Pt5": "7 Pt (3 at 2.69, 2 at 2.72 and 2 at 2.73 Å) and 5 Eu (2 at 3.10, 1 at 3.31 and 2 at 3.61 Å) [icosahedron]"}, "lowest_mixture_of_other_formulas": [{"formula": "EuPt3", "space_group": "R-3m", "share_of_atoms": 0.667, "formation_energy_eV_per_atom": -0.87, "structure_is_from": "OQMD"}, {"formula": "EuPt5", "space_group": "P6/mmm", "share_of_atoms": 0.333, "formation_energy_eV_per_atom": -0.664, "structure_is_by_analogy": true}], "energy_above_that_mixture_meV_per_atom": -4}, "structure": {"cell": {"a": 5.425, "c": 26.461}, "sites": [["Eu", "4f", "1/3", "2/3", 0.0269], ["Eu", "4f", "1/3", "2/3", 0.1736], ["Pt", "2a", 0, 0, 0], ["Pt", "4e", 0, 0, 0.1676], ["Pt", "4f", "1/3", "2/3", 0.6667], ["Pt", "6h", 0.8329, 0.6658, 0.25], ["Pt", "12k", 0.168, 0.336, 0.5837]], "relaxed_in": "r²SCAN", "before_relaxation": {"source": "a calculated one from the Open Quantum Materials Database", "space_group": "P6_3/mmc", "cell": {"a": 5.385, "c": 26.613}, "sites": [["Eu", "4f", "1/3", "2/3", 0.0266], ["Eu", "4f", "1/3", "2/3", 0.1737], ["Pt", "2a", 0, 0, 0], ["Pt", "4e", 0, 0, 0.1675], ["Pt", "4f", "1/3", "2/3", 0.6664], ["Pt", "6h", 0.8327, 0.6654, 0.25], ["Pt", "12k", 0.1679, 0.3358, 0.5832]]}}, "notes_on_the_results": {"notes": ["The relaxed crystal is itself among the listed phases, one from OQMD.", "The magnetic order is undecided, since the lowest states are too close to rank with confidence.", "Spin–orbit coupling's change in the states at the Fermi level is so large that it may come from a sharp peak in the density of states, and is then unreliable."]}, "run_times": {"relaxation_and_ground_state": ["The learned potential PET-OMat, first guess at the structure, which DFT may not use (36 atoms): 14 s on 4 vCPUs (AMD EPYC).", "Our DFT code, r²SCAN single point (36 atoms, 25 k-points, spin-polarised): 55 s on 4 vCPUs (Intel Xeon).", "Our DFT code, r²SCAN single point, 41 runs (spin-polarised): from 36 s (36 atoms, 128 k-points, light settings) to 5.8 min (72 atoms, 64 k-points, light settings) on 16 vCPUs, summing to 92 min.", "Our DFT code, r²SCAN relaxation (36 atoms, 98 k-points, spin-polarised, 4 steps): 2.1 min on 16 vCPUs (Intel Xeon).", "Our DFT code, r²SCAN single point with band energies (36 atoms, 162 k-points, bands at 52 k-points, spin-polarised): 5.8 min on 16 vCPUs (Intel Xeon).", "Our DFT code, r²SCAN single point with density of states (36 atoms, 54 k-points, 432-point k-mesh for the density of states, spin-polarised): 83 s on 16 vCPUs (Intel Xeon).", "Our DFT code, r²SCAN+SOC single point with density of states (36 atoms, 54 k-points, 432-point k-mesh for the density of states): 5.2 min on 16 vCPUs (Intel Xeon).", "Together these used 29 vCPU-hours."]}}